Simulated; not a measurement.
{"formula": "NbAu", "space_group": "P4/mmm", "property": "orbital make-up of the electronic states", "method": {"name": "r²SCAN, with Löwdin's projections of the states", "program": "our DFT code", "known_error": "In our tests on 61 crystals, our DFT code and VASP agreed within 0.05 eV on a centre and 1 point on a share nine times in ten, but another choice of orbitals often changes a share by 10 to 60% of itself, and typically moves a centre by 0.1 eV, or by 0.3 for an early metal's d and 0.7 for a metal's p."}, "notes": ["Our DFT code projects the states on free atoms' orbitals, made orthogonal by Löwdin's method, and our own script averages over energy, so counts and shares are approximate.", "A shell's centre is the mean energy of the middle 80% of its filled states, over all its element's atoms, and its marks are the means around their 10% and 90% points. Its count includes its share of the bonds, so a formally empty shell has one too.", "Energies are from the Fermi level, and states are counted down to −12 eV, or −17 for Nb 4d. A shell may have gaps between its marks, so its centre is a mean and needn't be a level. Weight in a distant band can pull a mark far out, and the centre too.", "Densities of states are of both spins, and are converged to about 5%, except beside narrow peaks and in dips. Those at the Fermi level are averaged over about 0.1 eV, so beside a steep edge they take in its tail.", "The rest of the states lies in shells that aren't named, such as most elements' outer s, or in no orbital, as between the atoms. Most metals' empty p shells aren't projected on, so their neighbours' counts and shares take in part of that weight.", "These states are calculated without spin–orbit coupling, which would split Au 5d."], "structure": {"cell": {"a": 2.882, "c": 4.187}, "sites": [["Nb", "1a", 0, 0, 0], ["Au", "1d", 0.5, 0.5, 0.5]], "relaxed_in": "r²SCAN", "starting_structure": "a calculated one from the Alexandria database"}, "values": {"filled_shells": {"Nb 4d": {"electrons_per_atom": 4.3, "centre_eV": -2.27, "lower_mark_eV": -6.2, "upper_mark_eV": -0.5}, "Au 5d": {"electrons_per_atom": 9.5, "centre_eV": -5.4, "lower_mark_eV": -6.7, "upper_mark_eV": -3.3}}, "states_at_the_fermi_level_per_eV_per_atom": 0.75, "mean_states_per_eV_per_atom_in_ranges_from_the_fermi_level": {"−1.5 to 0 eV": 0.79, "−0.3 to 0 eV": 0.65, "0 to 0.3 eV": 0.9, "0 to 1.5 eV": 0.63}, "shares_at_the_fermi_level_percent": {"Nb 4d": 72, "Au 5d": 12, "the rest": 16}, "states_at_the_fermi_level_per_eV_per_atom_of_its_element": {"Nb 4d": 1.07, "Au 5d": 0.18}}, "ground_state": {"method": "r²SCAN", "program": "our DFT code", "energy_above_hull_meV_per_atom": 50, "magnetic_order": "none"}, "notes_on_the_results": {"notes": ["Within 1.5 eV of the Fermi level the density of states, per eV and atom and averaged over about 0.1 eV, is highest (1.18) at +0.45 eV. It stays above half of that from −2.38 to +0.68 eV, which reaches beyond those 1.5 eV. Within 1.5 eV of the Fermi level it is lowest (0.27) at +1.15 eV.", "The remaining notes are on the crystal's structure and ground state.", "Another structure of this formula, one from Alexandria in space group Cmme, lies 8 meV per atom below the crystal."]}, "run_times": {"this_property": ["Our DFT code, r²SCAN single point with density of states (2 atoms, 1,296 k-points, 8,464-point k-mesh for the density of states): 14 s on 4 vCPUs (Intel Xeon)."]}}